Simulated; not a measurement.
{"material": "amorphous SiO₂/largely crystalline HfO₂ with an oxide layer of 75% Ta and 25% Sc", "family": "dipole layers between amorphous silica and largely crystalline hafnia", "design": {"dopant": "Sc", "codopant": "Ta", "share": 75}, "added_cations_1e14_per_cm2": {"Sc": 1.81, "Ta": 5.44}, "method": "Learned potentials made this structure. NEP89 quenched the two films, and PET-MAD relaxed them, and then, with every mass set to 25 u, melted the middle of the stack at 5000 K, held it at 3200 K for 4.5 ps, cooled it to 1400 K in 9 ps and then to 100 K, and relaxed it. r²SCAN at 500 eV (PAW, Γ point, dipole correction) then relaxed it for up to 12 steps, towards 0.12 eV/Å. Atoms tagged 0 stayed where the potentials put them, and those tagged 2 moved as one body. The undoped stacks' and crystalline oxides' values were calculated beforehand in the DFT code, with the same PAW files. A threshold shift is the vacuum step of a blank, which is the same stack with a layer of HfO₂, less this stack's.", "check_against_measurements": "This method missed its check: for six elements, differences between mean shifts were 0.32 V off, where 0.25 was allowed and predicting no change gives 0.44. That supports a large change's direction, and not its size. The other quantities are unchecked. Measured with Sc alone, in other stacks: −0.05 V for a whole film of its oxide, with fixed charge taken out (Adachi et al., ECS Transactions 11(4), 157, 2007).", "limits": "There is no silicon channel, gate metal or fixed charge, and the layer was put at the interface by hand. The potentials have no explicit long-range electrostatics. PET-MAD's energies favour large dipoles more than r²SCAN's do, so it probably exaggerates differences between layers. The slab's free faces can set its gap. The melt's height is fixed by an assumed volume for each oxide, which the added thickness mostly repeats.", "note": "This is one small glass. Its step scatters from glass to glass by 0.6 to 1.2 V, depending on the layer, so only the mean of many is a prediction. A state's shares are as the DFT code divides it among the atoms, and another division would give other shares.", "zero_of_the_shifts": "The blank only adds HfO₂ to HfO₂, which should shift nothing, yet its vacuum step lies 0.26 ± 0.05 V from that of the stack with no layer, for an unknown cause. So the zero of these shifts is unsure by about that much, and those from the blank were mostly more negative than the measured ones. This layer's mean shift is negative from the blank and positive from the stack with no layer, so the calculation doesn't show which way it moves a threshold.", "threshold_shift_of_all_cells_V": {"mean": -0.075, "standard_error": 0.071, "cells": 124, "mean_from_the_stack_with_no_layer": 0.193}, "r2SCAN": {"vacuum_step_hafnia_less_silica_eV": -1.359, "slab_gap_eV": 3.78, "highest_filled_state_shares": {"O": 0.93, "Si": 0.0, "Hf": 0.05, "Ta": 0.0, "Sc": 0.01}, "lowest_empty_state_shares": {"O": 0.35, "Si": 0.01, "Hf": 0.03, "Ta": 0.59, "Sc": 0.02}, "threshold_shift_V": -0.547, "largest_force_left_eV_per_angstrom": 2.12, "dopants": {"Sc": {"effective_coordination_number": 5.03, "oxygen_bond_angstrom": 2.084, "share_of_its_oxygens_on_Si": 0.45, "share_of_its_oxygens_on_Hf": 0.45}, "Ta": {"effective_coordination_number": 5.1, "oxygen_bond_angstrom": 1.931, "share_of_its_oxygens_on_Si": 0.38, "share_of_its_oxygens_on_Hf": 0.58}}, "Si_O_Si_bridges": 42, "oxygens_on_one_Si": 13, "O_O_bonds": 0}, "structure_from_the_learned_potentials": {"cell_angstrom": [10.5, 10.5, 30.0], "elements": "O O O O O Si O Si O O O O Si O Si O Si O Si O O O O Si O Si Si Si O Si O O O Si O Si Si O Si Si O O Si O O Si O Si O O O O O O O Si Si O O O O Si O O O O O O Si O O Si O Hf O O O O Hf Hf O O Hf O O Hf O O Hf O Hf O O O O O Hf O Hf O O O O O O O Hf O O O Hf Hf Hf O O Hf O Hf Hf O O O Hf Hf Hf O O O O O O Hf Hf Hf O O Hf O O O O O O Hf Ta O O O Ta O Sc O O Sc O Ta O Ta O O O O O O Ta Ta O O O O", "tags": "00010111010101100110000000010110111000000010110111001100010111111011110112222121121122112121222212112222122121122112121222111122211211121111121211111111111111111111111111", "positions_angstrom": [[1.98, 3.914, 8.198], [7.871, 2.614, 8.316], [5.545, 5.747, 6.82], [5.516, 7.254, 10.968], [4.013, 0.08, 6.24], [3.106, 1.578, 11.754], [5.202, 4.47, 11.032], [10.334, 6.155, 11.246], [9.98, 6.447, 5.438], [2.704, 0.56, 14.764], [4.756, 4.007, 8.588], [3.46, 2.658, 10.604], [0.583, 4.335, 8.928], [9.073, 6.92, 10.611], [5.472, 5.829, 11.846], [0.914, 9.46, 9.178], [7.845, 2.907, 6.701], [8.279, 3.756, 10.65], [2.492, 9.951, 9.636], [8.814, 4.104, 6.18], [8.344, 1.584, 5.866], [6.611, 7.559, 8.497], [1.002, 4.284, 5.784], [5.262, 9.753, 6.856], [1.362, 9.98, 6.664], [8.335, 0.04, 6.388], [10.143, 5.045, 6.279], [1.943, 9.646, 14.815], [5.351, 8.254, 6.232], [6.848, 0.721, 10.742], [0.863, 4.531, 17.014], [2.798, 0.661, 8.492], [0.721, 7.2, 12.13], [0.022, 8.232, 13.18], [10.375, 7.444, 14.667], [9.176, 7.733, 6.077], [5.084, 4.227, 7.018], [10.095, 8.07, 7.373], [2.203, 3.553, 6.61], [0.196, 9.522, 7.729], [6.27, 3.27, 6.45], [4.989, 9.603, 8.443], [5.803, 1.023, 13.529], [9.394, 0.018, 7.643], [6.482, 9.575, 10.49], [4.859, 3.234, 10.026], [2.123, 1.965, 6.305], [3.645, 5.28, 14.538], [1.048, 9.45, 13.5], [5.853, 1.9, 10.144], [6.756, 10.362, 6.727], [8.835, 9.25, 5.459], [3.719, 3.626, 14.765], [9.1, 8.751, 12.694], [10.26, 2.956, 9.1], [2.582, 0.539, 6.892], [6.294, 7.138, 6.95], [3.584, 8.727, 9.989], [7.734, 7.048, 6.269], [4.032, 5.873, 16.07], [8.369, 1.127, 10.283], [8.22, 4.489, 12.089], [7.115, 5.732, 12.111], [2.073, 5.52, 14.293], [2.444, 0.287, 11.052], [10.331, 5.324, 7.881], [4.594, 5.766, 13.256], [0.749, 5.218, 10.28], [8.759, 2.582, 9.631], [6.254, 2.077, 14.64], [3.7, 4.014, 6.202], [5.343, 8.51, 9.621], [5.318, 2.183, 20.86], [1.811, 7.348, 23.034], [5.309, 0.665, 24.562], [0.061, 0.979, 22.735], [5.308, 3.472, 24.5], [5.155, 4.569, 19.979], [8.812, 2.098, 23.029], [5.556, 1.172, 19.046], [9.523, 6.461, 17.006], [1.809, 0.666, 24.557], [3.567, 3.246, 20.275], [8.47, 9.0, 16.016], [5.313, 8.725, 24.508], [5.312, 7.349, 23.038], [5.523, 8.022, 16.398], [9.848, 3.235, 18.658], [3.562, 10.014, 24.133], [10.182, 8.435, 18.488], [0.063, 10.016, 24.131], [7.149, 10.427, 18.817], [3.561, 0.98, 22.742], [8.812, 5.913, 24.559], [5.306, 5.912, 24.562], [7.065, 8.757, 22.557], [2.09, 0.422, 18.148], [0.061, 6.232, 22.74], [0.299, 5.46, 15.271], [1.895, 2.001, 16.705], [1.81, 5.912, 24.555], [3.561, 6.232, 22.739], [1.807, 3.472, 24.494], [7.06, 6.233, 22.746], [3.446, 9.621, 17.42], [3.554, 3.502, 22.544], [0.058, 4.761, 24.124], [5.344, 7.565, 20.937], [0.061, 8.752, 22.554], [7.148, 5.004, 18.566], [10.323, 3.858, 20.534], [3.557, 4.762, 24.126], [5.31, 2.098, 23.033], [8.93, 2.372, 20.949], [8.6, 4.982, 20.655], [7.062, 10.015, 24.138], [1.795, 9.824, 19.799], [1.81, 2.097, 23.026], [7.05, 8.925, 20.264], [1.814, 8.723, 24.503], [8.81, 3.474, 24.498], [0.056, 3.503, 22.541], [1.791, 5.827, 18.338], [5.286, 4.582, 17.741], [0.087, 8.818, 20.471], [5.117, 2.693, 17.719], [7.059, 3.506, 22.547], [7.061, 0.983, 22.748], [8.813, 8.724, 24.511], [0.28, 5.651, 19.553], [5.024, 9.896, 20.028], [7.059, 4.763, 24.13], [6.978, 3.818, 20.406], [3.645, 8.447, 20.387], [3.051, 8.47, 14.983], [8.816, 0.666, 24.559], [8.636, 6.316, 19.027], [3.389, 1.515, 19.174], [8.989, 4.74, 15.062], [9.026, 10.087, 20.514], [3.112, 4.416, 18.635], [3.57, 8.756, 22.552], [8.891, 7.551, 20.816], [8.812, 7.352, 23.039], [6.756, 8.733, 15.177], [5.805, 10.15, 14.449], [1.814, 7.549, 20.932], [2.059, 2.272, 12.802], [3.621, 7.876, 16.707], [0.59, 3.19, 14.955], [7.701, 7.858, 11.643], [0.962, 9.649, 16.15], [1.584, 7.117, 16.757], [8.798, 1.14, 19.278], [7.743, 3.457, 13.197], [10.123, 8.227, 16.634], [8.826, 2.306, 16.213], [7.621, 3.424, 15.133], [1.655, 2.903, 20.797], [6.889, 7.704, 13.745], [0.06, 0.957, 18.05], [7.277, 7.696, 18.8], [7.204, 2.367, 19.108], [9.685, 5.131, 12.391], [0.035, 2.662, 17.002], [2.28, 2.419, 14.682], [3.447, 7.22, 18.595], [4.407, 1.253, 12.717], [6.892, 0.782, 12.361], [6.408, 4.474, 16.02]]}, "structure_after_r2SCAN": {"cell_angstrom": [10.5, 10.5, 30.0], "elements": "O O O O O Si O Si O O O O Si O Si O Si O Si O O O O Si O Si Si Si O Si O O O Si O Si Si O Si Si O O Si O O Si O Si O O O O O O O Si Si O O O O Si O O O O O O Si O O Si O Hf O O O O Hf Hf O O Hf O O Hf O O Hf O Hf O O O O O Hf O Hf O O O O O O O Hf O O O Hf Hf Hf O O Hf O Hf Hf O O O Hf Hf Hf O O O O O O Hf Hf Hf O O Hf O O O O O O Hf Ta O O O Ta O Sc O O Sc O Ta O Ta O O O O O O Ta Ta O O O O", "tags": "00010111010101100110000000010110111000000010110111001100010111111011110112222121121122112121222212112222122121122112121222111122211211121111121211111111111111111111111111", "positions_angstrom": [[1.98, 3.914, 8.198], [7.871, 2.614, 8.316], [5.545, 5.747, 6.82], [5.465, 7.232, 10.814], [4.013, 0.08, 6.24], [2.97, 1.64, 11.546], [5.188, 4.41, 11.042], [10.295, 6.21, 11.131], [9.98, 6.447, 5.438], [2.573, 0.844, 14.438], [4.756, 4.007, 8.588], [3.397, 2.662, 10.383], [0.583, 4.335, 8.928], [8.963, 6.756, 10.456], [5.408, 5.852, 11.725], [0.914, 9.46, 9.178], [7.845, 2.907, 6.701], [8.345, 3.784, 10.674], [2.479, 9.929, 9.598], [8.814, 4.104, 6.18], [8.344, 1.584, 5.866], [6.611, 7.559, 8.497], [1.002, 4.284, 5.784], [5.262, 9.753, 6.856], [1.362, 9.98, 6.664], [8.335, 0.04, 6.388], [10.143, 5.045, 6.279], [1.813, 9.931, 14.399], [5.351, 8.254, 6.232], [6.829, 0.726, 10.701], [0.791, 4.848, 16.362], [2.798, 0.661, 8.492], [0.673, 7.401, 11.781], [-0.069, 8.494, 12.743], [10.197, 7.672, 14.18], [9.176, 7.733, 6.077], [5.084, 4.227, 7.018], [10.095, 8.07, 7.373], [2.203, 3.553, 6.61], [0.196, 9.522, 7.729], [6.27, 3.27, 6.45], [4.989, 9.603, 8.443], [5.59, 1.091, 13.356], [9.394, 0.018, 7.643], [6.45, 9.583, 10.452], [4.849, 3.213, 9.983], [2.123, 1.965, 6.305], [3.4, 5.497, 14.218], [0.905, 9.734, 13.09], [5.843, 1.894, 10.077], [6.756, 10.362, 6.727], [8.835, 9.25, 5.459], [3.515, 3.862, 14.388], [9.038, 8.972, 12.155], [10.26, 2.956, 9.1], [2.582, 0.539, 6.892], [6.294, 7.138, 6.95], [3.555, 8.7, 9.94], [7.734, 7.048, 6.269], [3.725, 6.091, 15.731], [8.357, 1.146, 10.286], [8.188, 4.581, 12.059], [7.042, 5.766, 12.048], [1.841, 5.752, 13.887], [2.381, 0.268, 10.981], [10.331, 5.324, 7.881], [4.441, 5.976, 13.03], [0.719, 5.165, 10.313], [8.764, 2.591, 9.632], [5.911, 2.211, 14.442], [3.7, 4.014, 6.202], [5.298, 8.494, 9.587], [5.044, 2.439, 20.265], [1.522, 7.628, 22.433], [5.02, 0.945, 23.96], [-0.228, 1.258, 22.134], [5.018, 3.752, 23.898], [4.91, 4.838, 19.474], [8.523, 2.378, 22.428], [5.223, 1.434, 18.435], [9.348, 6.706, 16.397], [1.52, 0.945, 23.956], [3.294, 3.498, 19.717], [8.329, 9.288, 15.589], [5.023, 9.005, 23.906], [5.023, 7.629, 22.437], [5.334, 8.089, 16.043], [9.568, 3.666, 18.012], [3.273, 10.294, 23.532], [9.919, 8.622, 17.983], [-0.227, 10.296, 23.53], [6.779, 10.655, 18.12], [3.271, 1.26, 22.14], [8.522, 6.193, 23.958], [5.017, 6.192, 23.96], [6.776, 9.037, 21.955], [1.743, 0.732, 17.591], [-0.229, 6.512, 22.138], [-0.01, 5.612, 14.694], [1.51, 2.348, 16.221], [1.52, 6.192, 23.954], [3.271, 6.512, 22.138], [1.518, 3.752, 23.893], [6.771, 6.513, 22.145], [3.265, 9.918, 17.004], [3.265, 3.782, 21.943], [-0.231, 5.041, 23.522], [5.059, 7.855, 20.338], [-0.229, 9.032, 21.952], [6.896, 5.296, 18.068], [10.068, 4.088, 19.936], [3.268, 5.042, 23.524], [5.02, 2.378, 22.431], [8.638, 2.637, 20.296], [8.372, 5.241, 20.114], [6.773, 10.295, 23.536], [1.471, 10.159, 19.249], [1.52, 2.377, 22.424], [6.759, 9.201, 19.646], [1.525, 9.003, 23.902], [8.52, 3.754, 23.897], [-0.234, 3.783, 21.94], [1.539, 6.089, 17.77], [4.967, 4.939, 17.318], [-0.209, 9.165, 19.918], [4.778, 3.053, 17.19], [6.77, 3.786, 21.945], [6.772, 1.263, 22.146], [8.523, 9.004, 23.91], [0.052, 5.895, 18.994], [4.764, 10.206, 19.525], [6.77, 5.043, 23.529], [6.752, 4.059, 19.819], [3.368, 8.764, 19.82], [2.908, 8.75, 14.533], [8.526, 0.946, 23.957], [8.425, 6.566, 18.497], [3.091, 1.786, 18.586], [8.987, 4.362, 15.467], [8.662, 10.359, 19.851], [2.849, 4.718, 18.169], [3.28, 9.036, 21.95], [8.624, 7.823, 20.251], [8.523, 7.631, 22.438], [6.611, 8.871, 14.91], [5.542, 10.255, 14.294], [1.519, 7.872, 20.34], [1.873, 2.416, 12.44], [3.424, 8.188, 16.302], [0.313, 3.375, 14.322], [7.625, 7.888, 11.391], [0.793, 9.967, 15.703], [1.412, 7.54, 16.333], [8.434, 1.372, 18.522], [7.779, 3.578, 13.225], [9.991, 8.483, 16.142], [8.335, 2.08, 16.064], [7.283, 3.409, 15.06], [1.381, 3.115, 20.231], [6.854, 7.916, 13.434], [-0.235, 1.294, 17.561], [7.085, 7.967, 18.201], [6.876, 2.623, 18.476], [9.626, 5.33, 12.482], [-0.41, 3.024, 16.361], [2.051, 2.686, 14.318], [3.248, 7.452, 18.124], [4.275, 1.339, 12.48], [6.796, 0.855, 12.313], [6.182, 4.758, 15.603]]}, "run_times": ["melt and quench of 2 cells with the learned potential PET-MAD, 64 runs (170 atoms): 2,195 to 5,505 s each on 4 vCPUs (AMD EPYC, Intel Xeon).", "r²SCAN relaxation, 126 runs (170 atoms): 146 to 971 s each on 16 vCPUs (AMD EPYC, Intel Xeon).", "HSE06 single point, 4 runs (170 atoms): 446 to 531 s each on 16 vCPUs (AMD EPYC)."]}